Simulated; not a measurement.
{"material": "amorphous Al₀.₉Pr₀.₁O₁.₅ on 4H-SiC", "family": "amorphous insulators on GaN and silicon carbide", "design": {"channel": "4H-SiC", "host": "Al", "guest": "Pr", "share": 0.1, "nitrogen": 0}, "what": "one periodic stack of amorphous Al₀.₉Pr₀.₁O₁.₅ and 4H-SiC(0001), with two interfaces", "formula": "Al40Pr4C120H24O78Si120", "method": "Quenched from the melt with the learned potential PET-MAD, and partly relaxed in r²SCAN (our DFT code) with the channel's inner planes held. The barriers use this stack's line-up, HSE06 edges for the channel, and dielectric-dependent PBE0 edges for the vibrating glass. The channel is two mirrored halves, whose backs are capped with hydrogen and face each other across a gap.", "check_against_measurements": {"summary": "Barriers for holes were compared with 18 photoemission values from three groups, mostly of simple oxides on GaN. A change of insulator within one group's values was 0.63 eV off, against 1.03 eV for predicting no change, but among the metal oxides alone it was hardly better than predicting no change. Barriers for electrons failed the same check (1.6 eV off, no better than no change), and oxynitrides, the interface's own dipole and the other properties are unchecked.", "properties": {"barrier for holes": {"bar": "missed, with an error in a change of 0.63 eV, where 0.5 was allowed and predicting no change gives 1.03", "least_change_taken_as_resolved": "0.65 eV"}}, "failed": {"barrier for electrons": "an error in a change of 1.63 eV, against a bar of 0.50 and 1.60 for predicting no change"}}, "known_limit": "Against 12 measured cases on GaN and SiC, ten of this method's conduction edges were within about 0.8 eV, as often high as low. MgO's was about 3 eV too low, and that of an oxide of Al and Ti 1.5 eV too high. So a change in the barrier for electrons between insulators was no better than predicting none. Where our DFT code holds a lanthanide's 4f shell in the core, it uses pslibrary's PAW files with an added f projector. That projector was set by agreement with VASP, so a repeat in VASP isn't wholly independent.", "caveats": ["The learned potential treated Pr as La. DFT has Pr with its 4f shell in the core, so the edges leave out any 4f levels.", "By our own rule, a cell is partly crystallised if its cations' strongest Bragg peak is over half a perfect crystal's. Glassy ones have 0.15 to 0.4 of it, and some lie between.", "The hybrid's gaps of these glasses can miss those of real films by about 2 eV either way. Silica's is 9.9 eV against a measured 8.9 (Afanas'ev and Stesmans, 2000), and MgO's barriers on GaN are 2.3 eV for holes and 0.1 for electrons, against a measured 1.2 and 2.8 (Supardan and colleagues, 2019)."], "against_photoemission": "This very pair wasn't compared. In the check's Al₂O₃ on 4H-SiC, the insulator's conduction edge over the channel's valence edge is 0.82 eV below one group's measured value, and the barrier for holes is 0.71 eV above one group's measured value. This design may miss by another amount.", "quench_ps": 13.8, "partly_crystallised": false, "strongest_bragg_peak_of_the_cations": 0.185, "barriers_ev": {"electrons": 0.655, "holes": 3.197}, "r2scan_gap_at_one_k_point_ev": 3.133, "largest_force_left_ev_angstrom": 0.08, "structure_from_learned_potential": {"lattice_angstrom": [[9.228, 5.328, 0.0], [-9.228, 5.328, 0.0], [0.0, 0.0, 44.271]], "sites_fractional": [["Si", 0.0033, 0.5046, 0.6212], ["Si", 0.1649, 0.8314, 0.6187], ["Si", 0.9969, 0.9966, 0.6166], ["Si", 0.1691, 0.3304, 0.6197], ["Si", 0.3315, 0.6618, 0.618], ["Si", 0.3343, 0.1648, 0.6193], ["Si", 0.5008, 0.497, 0.6185], ["Si", 0.6605, 0.8265, 0.6165], ["Si", 0.4991, 0.9933, 0.6211], ["Si", 0.6678, 0.3353, 0.6203], ["Si", 0.8338, 0.6662, 0.6184], ["Si", 0.8336, 0.1604, 0.621], ["C", 0.1675, 0.6663, 0.6046], ["C", 0.3345, 0.9979, 0.6059], ["C", 0.1662, 0.1644, 0.6048], ["C", 0.3331, 0.4962, 0.6048], ["C", 0.4962, 0.8293, 0.604], ["C", 0.5009, 0.3308, 0.6047], ["C", 0.6666, 0.6633, 0.6039], ["C", 0.8299, 0.9965, 0.604], ["C", 0.6671, 0.1653, 0.6075], ["C", 0.8344, 0.4993, 0.6055], ["C", 0.9994, 0.8314, 0.604], ["C", 0.0001, 0.332, 0.6075], ["Si", 0.1667, 0.6666, 0.5622], ["Si", 0.3339, 0.9996, 0.5627], ["Si", 0.1669, 0.1667, 0.5621], ["Si", 0.3331, 0.4992, 0.5621], ["Si", 0.4987, 0.8328, 0.5618], ["Si", 0.5003, 0.3328, 0.5622], ["Si", 0.6667, 0.6659, 0.5616], ["Si", 0.8327, 0.9999, 0.5617], ["Si", 0.6667, 0.1666, 0.5633], ["Si", 0.8335, 0.4997, 0.5625], ["Si", 0.9997, 0.8326, 0.5616], ["Si", 0.9997, 0.3331, 0.5633], ["C", 0.1667, 0.5, 0.548], ["C", 0.3333, 0.8333, 0.548], ["C", 0.1667, 1.0, 0.548], ["C", 0.3333, 0.3333, 0.548], ["C", 0.5, 0.6667, 0.548], ["C", 0.5, 0.1667, 0.548], ["C", 0.6667, 0.5, 0.548], ["C", 0.8333, 0.8333, 0.548], ["C", 0.6667, 1.0, 0.548], ["C", 0.8333, 0.3333, 0.548], ["C", 0.0, 0.6667, 0.548], ["C", 0.0, 0.1667, 0.548], ["Si", 0.1667, 0.5, 0.5053], ["Si", 0.3333, 0.8333, 0.5053], ["Si", 0.1667, 1.0, 0.5053], ["Si", 0.3333, 0.3333, 0.5053], ["Si", 0.5, 0.6667, 0.5053], ["Si", 0.5, 0.1667, 0.5053], ["Si", 0.6667, 0.5, 0.5053], ["Si", 0.8333, 0.8333, 0.5053], ["Si", 0.6667, 1.0, 0.5053], ["Si", 0.8333, 0.3333, 0.5053], ["Si", 0.0, 0.6667, 0.5053], ["Si", 0.0, 0.1667, 0.5053], ["C", 0.1667, 0.6667, 0.491], ["C", 0.3333, 0.0, 0.491], ["C", 0.1667, 0.1667, 0.491], ["C", 0.3333, 0.5, 0.491], ["C", 0.5, 0.8333, 0.491], ["C", 0.5, 0.3333, 0.491], ["C", 0.6667, 0.6667, 0.491], ["C", 0.8333, 0.0, 0.491], ["C", 0.6667, 0.1667, 0.491], ["C", 0.8333, 0.5, 0.491], ["C", 0.0, 0.8333, 0.491], ["C", 0.0, 0.3333, 0.491], ["Si", 0.1667, 0.6667, 0.4484], ["Si", 0.3333, 0.0, 0.4484], ["Si", 0.1667, 0.1667, 0.4484], ["Si", 0.3333, 0.5, 0.4484], ["Si", 0.5, 0.8333, 0.4484], ["Si", 0.5, 0.3333, 0.4484], ["Si", 0.6667, 0.6667, 0.4484], ["Si", 0.8333, 0.0, 0.4484], ["Si", 0.6667, 0.1667, 0.4484], ["Si", 0.8333, 0.5, 0.4484], ["Si", 0.0, 0.8333, 0.4484], ["Si", 0.0, 0.3333, 0.4484], ["C", 1.0, 0.5, 0.4343], ["C", 0.1667, 0.8333, 0.4343], ["C", 0.0, 0.0, 0.4343], ["C", 0.1667, 0.3333, 0.4343], ["C", 0.3333, 0.6667, 0.4343], ["C", 0.3333, 0.1667, 0.4343], ["C", 0.5, 0.5, 0.4343], ["C", 0.6667, 0.8333, 0.4343], ["C", 0.5, 1.0, 0.4343], ["C", 0.6667, 0.3333, 0.4343], ["C", 0.8333, 0.6667, 0.4343], ["C", 0.8333, 0.1667, 0.4343], ["Si", 1.0, 0.5, 0.3915], ["Si", 0.1667, 0.8333, 0.3915], ["Si", 0.0, 0.0, 0.3915], ["Si", 0.1667, 0.3333, 0.3915], ["Si", 0.3333, 0.6667, 0.3915], ["Si", 0.3333, 0.1667, 0.3915], ["Si", 0.5, 0.5, 0.3915], ["Si", 0.6667, 0.8333, 0.3915], ["Si", 0.5, 1.0, 0.3915], ["Si", 0.6667, 0.3333, 0.3915], ["Si", 0.8333, 0.6667, 0.3915], ["Si", 0.8333, 0.1667, 0.3915], ["C", 0.1667, 0.6667, 0.3773], ["C", 0.3333, 0.0, 0.3773], ["C", 0.1667, 0.1667, 0.3773], ["C", 0.3333, 0.5, 0.3773], ["C", 0.5, 0.8333, 0.3773], ["C", 0.5, 0.3333, 0.3773], ["C", 0.6667, 0.6667, 0.3773], ["C", 0.8333, 0.0, 0.3773], ["C", 0.6667, 0.1667, 0.3773], ["C", 0.8333, 0.5, 0.3773], ["C", 0.0, 0.8333, 0.3773], ["C", 0.0, 0.3333, 0.3773], ["H", 0.1667, 0.6667, 0.3531], ["H", 0.3333, 0.0, 0.3531], ["H", 0.1667, 0.1667, 0.3531], ["H", 0.3333, 0.5, 0.3531], ["H", 0.5, 0.8333, 0.3531], ["H", 0.5, 0.3333, 0.3531], ["H", 0.6667, 0.6667, 0.3531], ["H", 0.8333, 0.0, 0.3531], ["H", 0.6667, 0.1667, 0.3531], ["H", 0.8333, 0.5, 0.3531], ["H", 0.0, 0.8333, 0.3531], ["H", 0.0, 0.3333, 0.3531], ["Si", 0.0007, 0.5076, 0.9992], ["Si", 0.173, 0.843, 0.999], ["Si", 0.0097, 0.0085, 0.9998], ["Si", 0.1649, 0.336, 0.0011], ["Si", 0.3368, 0.6733, 0.0], ["Si", 0.3396, 0.1768, 0.001], ["Si", 0.5021, 0.5111, 0.9983], ["Si", 0.6757, 0.8426, 0.9995], ["Si", 0.5046, 0.0053, 0.0005], ["Si", 0.6723, 0.3401, 0.999], ["Si", 0.834, 0.6718, 0.9997], ["Si", 0.8325, 0.1717, 0.9992], ["C", 0.1704, 0.6743, 0.013], ["C", 0.338, 0.0063, 0.0142], ["C", 0.1705, 0.1719, 0.0151], ["C", 0.3339, 0.5051, 0.0137], ["C", 0.506, 0.8382, 0.0139], ["C", 0.5061, 0.3443, 0.0129], ["C", 0.6691, 0.6739, 0.0138], ["C", 0.8408, 0.0072, 0.0135], ["C", 0.6676, 0.1713, 0.0144], ["C", 0.8356, 0.5068, 0.0144], ["C", 0.0045, 0.8385, 0.013], ["C", 0.9988, 0.3386, 0.0138], ["Si", 0.1671, 0.668, 0.0564], ["Si", 0.3341, 0.0009, 0.0569], ["Si", 0.1668, 0.1671, 0.0572], ["Si", 0.3337, 0.501, 0.0566], ["Si", 0.5014, 0.834, 0.0568], ["Si", 0.5014, 0.3358, 0.0562], ["Si", 0.6668, 0.6677, 0.0566], ["Si", 0.8348, 0.0012, 0.0566], ["Si", 0.6668, 0.1676, 0.0568], ["Si", 0.8335, 0.501, 0.0567], ["Si", 0.0009, 0.834, 0.0564], ["Si", 0.9991, 0.334, 0.0565], ["C", 0.1667, 0.5, 0.071], ["C", 0.3333, 0.8333, 0.071], ["C", 0.1667, 1.0, 0.071], ["C", 0.3333, 0.3333, 0.071], ["C", 0.5, 0.6667, 0.071], ["C", 0.5, 0.1667, 0.071], ["C", 0.6667, 0.5, 0.071], ["C", 0.8333, 0.8333, 0.071], ["C", 0.6667, 1.0, 0.071], ["C", 0.8333, 0.3333, 0.071], ["C", 0.0, 0.6667, 0.071], ["C", 0.0, 0.1667, 0.071], ["Si", 0.1667, 0.5, 0.1137], ["Si", 0.3333, 0.8333, 0.1137], ["Si", 0.1667, 1.0, 0.1137], ["Si", 0.3333, 0.3333, 0.1137], ["Si", 0.5, 0.6667, 0.1137], ["Si", 0.5, 0.1667, 0.1137], ["Si", 0.6667, 0.5, 0.1137], ["Si", 0.8333, 0.8333, 0.1137], ["Si", 0.6667, 1.0, 0.1137], ["Si", 0.8333, 0.3333, 0.1137], ["Si", 0.0, 0.6667, 0.1137], ["Si", 0.0, 0.1667, 0.1137], ["C", 0.1667, 0.6667, 0.128], ["C", 0.3333, 0.0, 0.128], ["C", 0.1667, 0.1667, 0.128], ["C", 0.3333, 0.5, 0.128], ["C", 0.5, 0.8333, 0.128], ["C", 0.5, 0.3333, 0.128], ["C", 0.6667, 0.6667, 0.128], ["C", 0.8333, 0.0, 0.128], ["C", 0.6667, 0.1667, 0.128], ["C", 0.8333, 0.5, 0.128], ["C", 0.0, 0.8333, 0.128], ["C", 0.0, 0.3333, 0.128], ["Si", 0.1667, 0.6667, 0.1706], ["Si", 0.3333, 0.0, 0.1706], ["Si", 0.1667, 0.1667, 0.1706], ["Si", 0.3333, 0.5, 0.1706], ["Si", 0.5, 0.8333, 0.1706], ["Si", 0.5, 0.3333, 0.1706], ["Si", 0.6667, 0.6667, 0.1706], ["Si", 0.8333, 0.0, 0.1706], ["Si", 0.6667, 0.1667, 0.1706], ["Si", 0.8333, 0.5, 0.1706], ["Si", 0.0, 0.8333, 0.1706], ["Si", 0.0, 0.3333, 0.1706], ["C", 1.0, 0.5, 0.1847], ["C", 0.1667, 0.8333, 0.1847], ["C", 0.0, 0.0, 0.1847], ["C", 0.1667, 0.3333, 0.1847], ["C", 0.3333, 0.6667, 0.1847], ["C", 0.3333, 0.1667, 0.1847], ["C", 0.5, 0.5, 0.1847], ["C", 0.6667, 0.8333, 0.1847], ["C", 0.5, 1.0, 0.1847], ["C", 0.6667, 0.3333, 0.1847], ["C", 0.8333, 0.6667, 0.1847], ["C", 0.8333, 0.1667, 0.1847], ["Si", 1.0, 0.5, 0.2275], ["Si", 0.1667, 0.8333, 0.2275], ["Si", 0.0, 0.0, 0.2275], ["Si", 0.1667, 0.3333, 0.2275], ["Si", 0.3333, 0.6667, 0.2275], ["Si", 0.3333, 0.1667, 0.2275], ["Si", 0.5, 0.5, 0.2275], ["Si", 0.6667, 0.8333, 0.2275], ["Si", 0.5, 1.0, 0.2275], ["Si", 0.6667, 0.3333, 0.2275], ["Si", 0.8333, 0.6667, 0.2275], ["Si", 0.8333, 0.1667, 0.2275], ["C", 0.1667, 0.6667, 0.2417], ["C", 0.3333, 0.0, 0.2417], ["C", 0.1667, 0.1667, 0.2417], ["C", 0.3333, 0.5, 0.2417], ["C", 0.5, 0.8333, 0.2417], ["C", 0.5, 0.3333, 0.2417], ["C", 0.6667, 0.6667, 0.2417], ["C", 0.8333, 0.0, 0.2417], ["C", 0.6667, 0.1667, 0.2417], ["C", 0.8333, 0.5, 0.2417], ["C", 0.0, 0.8333, 0.2417], ["C", 0.0, 0.3333, 0.2417], ["H", 0.1667, 0.6667, 0.2659], ["H", 0.3333, 0.0, 0.2659], ["H", 0.1667, 0.1667, 0.2659], ["H", 0.3333, 0.5, 0.2659], ["H", 0.5, 0.8333, 0.2659], ["H", 0.5, 0.3333, 0.2659], ["H", 0.6667, 0.6667, 0.2659], ["H", 0.8333, 0.0, 0.2659], ["H", 0.6667, 0.1667, 0.2659], ["H", 0.8333, 0.5, 0.2659], ["H", 0.0, 0.8333, 0.2659], ["H", 0.0, 0.3333, 0.2659], ["O", 0.044, 0.0517, 0.8596], ["O", 0.0193, 0.5314, 0.6571], ["Al", 0.5849, 0.9892, 0.7806], ["O", 0.0265, 0.5691, 0.8168], ["O", 0.548, 0.2151, 0.7358], ["Al", 0.2163, 0.1863, 0.6806], ["Al", 0.4503, 0.6349, 0.7814], ["O", 0.7604, 0.5063, 0.9133], ["O", 0.654, 0.5654, 0.8593], ["O", 0.6415, 0.5097, 0.7127], ["Al", 0.8683, 0.2081, 0.8983], ["O", 0.875, 0.3783, 0.7342], ["O", 0.5999, 0.6625, 0.9103], ["O", 0.1529, 0.323, 0.9651], ["Al", 0.4913, 0.8104, 0.6807], ["Al", 0.1626, 0.2091, 0.8773], ["Al", 0.4162, 0.9881, 0.8256], ["Al", 0.9489, 0.3869, 0.8388], ["O", 0.8088, 0.1559, 0.9628], ["O", 0.3312, 0.1681, 0.6558], ["O", 0.3318, 0.6533, 0.6557], ["O", 0.7513, 0.8671, 0.8578], ["O", 0.5125, 0.6112, 0.8176], ["O", 0.1324, 0.4665, 0.8578], ["O", 0.3256, 0.0909, 0.8332], ["O", 0.3323, 0.7967, 0.7014], ["Al", 0.337, 0.8413, 0.9405], ["O", 0.4611, 0.8112, 0.7653], ["Al", 0.6022, 0.6976, 0.8708], ["O", 0.6186, 0.6811, 0.7601], ["O", 0.4946, 0.0873, 0.7888], ["O", 0.1563, 0.517, 0.7032], ["Al", 0.7984, 0.9569, 0.6745], ["O", 0.662, 0.9497, 0.7021], ["Al", 0.5274, 0.5648, 0.7285], ["O", 0.9819, 0.9855, 0.6538], ["Pr", 0.8005, 0.8931, 0.7457], ["O", 0.6895, 0.3442, 0.9626], ["O", 0.6482, 0.8226, 0.6535], ["Pr", 0.7286, 0.3802, 0.7704], ["O", 0.1353, 0.0234, 0.7019], ["Al", 0.784, 0.0289, 0.8358], ["O", 0.4596, 0.6359, 0.7014], ["Al", 0.312, 0.5186, 0.8406], ["Al", 0.4535, 0.6413, 0.9361], ["Al", 0.238, 0.0448, 0.9393], ["O", 0.8769, 0.3087, 0.8023], ["O", 0.7458, 0.0885, 0.76], ["O", 0.4914, 0.84, 0.918], ["O", 0.5421, 0.3626, 0.8122], ["Al", 0.912, 0.1977, 0.78], ["O", 0.3489, 0.9988, 0.9167], ["O", 0.8313, 0.1323, 0.6582], ["Al", 0.7436, 0.6496, 0.9283], ["Al", 0.6941, 0.4375, 0.8777], ["O", 0.529, 0.2688, 0.8744], ["O", 0.6111, 0.9715, 0.8188], ["O", 0.3458, 0.6914, 0.9623], ["Al", 0.4992, 0.1037, 0.8929], ["O", 0.8144, 0.034, 0.9145], ["O", 0.273, 0.1758, 0.766], ["O", 0.2807, 0.5696, 0.8042], ["O", 0.8318, 0.4543, 0.8538], ["Al", 0.3973, 0.1158, 0.7585], ["Al", 0.4251, 0.2716, 0.8418], ["Al", 0.9167, 0.8801, 0.8728], ["Al", 0.2424, 0.305, 0.7479], ["O", 0.5053, 0.9753, 0.6577], ["O", 0.5017, 0.5388, 0.9616], ["O", 0.0469, 0.7437, 0.7064], ["O", 0.0727, 0.275, 0.9005], ["O", 0.8254, 0.6792, 0.963], ["O", 0.8585, 0.1973, 0.8572], ["Pr", 0.6764, 0.1821, 0.6965], ["Al", 0.3158, 0.7878, 0.7403], ["O", 0.6728, 0.3568, 0.6581], ["O", 0.503, 0.9888, 0.963], ["O", 0.2827, 0.934, 0.7468], ["O", 0.9086, 0.0604, 0.8038], ["O", 0.7972, 0.6073, 0.8021], ["Pr", 0.0981, 0.9762, 0.8088], ["Al", 0.2102, 0.3156, 0.9305], ["O", 0.2319, 0.1755, 0.912], ["O", 0.8534, 0.8584, 0.6988], ["O", 0.0233, 0.0091, 0.9614], ["O", 0.9713, 0.7851, 0.849], ["Al", 0.385, 0.7942, 0.8841], ["O", 0.3042, 0.34, 0.8518], ["Al", 0.66, 0.0225, 0.9388], ["O", 0.5129, 0.5, 0.6552], ["Al", 0.2917, 0.4913, 0.6841], ["O", 0.6682, 0.1531, 0.9091], ["O", 0.2745, 0.3276, 0.7081], ["O", 0.1908, 0.3297, 0.6573], ["Al", 0.0623, 0.4563, 0.737], ["O", 0.9385, 0.3977, 0.9089], ["O", 0.3352, 0.1805, 0.9646], ["Al", 0.842, 0.4275, 0.9391], ["Al", 0.1158, 0.8989, 0.7304], ["O", 0.071, 0.2991, 0.756], ["O", 0.296, 0.4971, 0.9166], ["O", 0.4258, 0.6736, 0.8647], ["Al", 0.9104, 0.6198, 0.8322], ["O", 0.2195, 0.6953, 0.9034], ["O", 0.6947, 0.8621, 0.961], ["O", 0.1408, 0.8205, 0.6555], ["O", 0.9932, 0.515, 0.9627], ["Al", 0.9936, 0.8402, 0.6777], ["Al", 0.1465, 0.6757, 0.6823], ["Al", 0.1863, 0.6608, 0.7977], ["O", 0.378, 0.4815, 0.756], ["Al", 0.8663, 0.9409, 0.9392], ["O", 0.197, 0.8672, 0.9609], ["Al", 0.6302, 0.5472, 0.8186], ["Al", 0.1349, 0.4976, 0.8995], ["O", 0.4466, 0.9615, 0.8647], ["Al", 0.6672, 0.5143, 0.674], ["O", 0.8848, 0.8254, 0.9113], ["O", 0.8304, 0.6689, 0.6564], ["O", 0.2644, 0.8372, 0.8102], ["O", 0.1631, 0.6306, 0.7574], ["O", 0.0079, 0.8909, 0.7608]]}, "structure_after_r2scan": {"lattice_angstrom": [[9.228, 5.328, 0.0], [-9.228, 5.328, 0.0], [0.0, 0.0, 44.271]], "sites_fractional": [["Si", 0.0002, 0.5018, 0.6206], ["Si", 0.1628, 0.829, 0.619], ["Si", 0.0024, 0.9997, 0.617], ["Si", 0.1677, 0.33, 0.6188], ["Si", 0.3292, 0.6598, 0.6179], ["Si", 0.3331, 0.1642, 0.6196], ["Si", 0.4996, 0.4958, 0.6183], ["Si", 0.6579, 0.8241, 0.6168], ["Si", 0.4953, 0.9908, 0.6211], ["Si", 0.6661, 0.3335, 0.6201], ["Si", 0.8319, 0.6655, 0.6183], ["Si", 0.8313, 0.1583, 0.6216], ["C", 0.1656, 0.6646, 0.6045], ["C", 0.332, 0.9963, 0.6061], ["C", 0.1672, 0.1655, 0.6039], ["C", 0.3325, 0.4959, 0.6045], ["C", 0.4947, 0.8282, 0.604], ["C", 0.4996, 0.3292, 0.6047], ["C", 0.6653, 0.6628, 0.6038], ["C", 0.8306, 0.9947, 0.6052], ["C", 0.6652, 0.1632, 0.6079], ["C", 0.8323, 0.4983, 0.6053], ["C", 0.9982, 0.831, 0.6043], ["C", 0.9974, 0.3297, 0.6073], ["Si", 0.1665, 0.6665, 0.5622], ["Si", 0.3333, 0.9992, 0.5628], ["Si", 0.1672, 0.1668, 0.5618], ["Si", 0.3332, 0.4991, 0.562], ["Si", 0.4983, 0.8325, 0.5619], ["Si", 0.5, 0.3324, 0.5623], ["Si", 0.6665, 0.6658, 0.5617], ["Si", 0.8329, 0.9994, 0.5622], ["Si", 0.6663, 0.1662, 0.5634], ["Si", 0.833, 0.4996, 0.5625], ["Si", 0.9995, 0.8326, 0.5618], ["Si", 0.999, 0.3325, 0.5632], ["C", 0.1667, 0.5, 0.548], ["C", 0.3333, 0.8333, 0.548], ["C", 0.1667, 1.0, 0.548], ["C", 0.3333, 0.3333, 0.548], ["C", 0.5, 0.6667, 0.548], ["C", 0.5, 0.1667, 0.548], ["C", 0.6667, 0.5, 0.548], ["C", 0.8333, 0.8333, 0.548], ["C", 0.6667, 1.0, 0.548], ["C", 0.8333, 0.3333, 0.548], ["C", 0.0, 0.6667, 0.548], ["C", 0.0, 0.1667, 0.548], ["Si", 0.1667, 0.5, 0.5053], ["Si", 0.3333, 0.8333, 0.5053], ["Si", 0.1667, 1.0, 0.5053], ["Si", 0.3333, 0.3333, 0.5053], ["Si", 0.5, 0.6667, 0.5053], ["Si", 0.5, 0.1667, 0.5053], ["Si", 0.6667, 0.5, 0.5053], ["Si", 0.8333, 0.8333, 0.5053], ["Si", 0.6667, 1.0, 0.5053], ["Si", 0.8333, 0.3333, 0.5053], ["Si", 0.0, 0.6667, 0.5053], ["Si", 0.0, 0.1667, 0.5053], ["C", 0.1667, 0.6667, 0.491], ["C", 0.3333, 0.0, 0.491], ["C", 0.1667, 0.1667, 0.491], ["C", 0.3333, 0.5, 0.491], ["C", 0.5, 0.8333, 0.491], ["C", 0.5, 0.3333, 0.491], ["C", 0.6667, 0.6667, 0.491], ["C", 0.8333, 0.0, 0.491], ["C", 0.6667, 0.1667, 0.491], ["C", 0.8333, 0.5, 0.491], ["C", 0.0, 0.8333, 0.491], ["C", 0.0, 0.3333, 0.491], ["Si", 0.1667, 0.6667, 0.4484], ["Si", 0.3333, 0.0, 0.4484], ["Si", 0.1667, 0.1667, 0.4484], ["Si", 0.3333, 0.5, 0.4484], ["Si", 0.5, 0.8333, 0.4484], ["Si", 0.5, 0.3333, 0.4484], ["Si", 0.6667, 0.6667, 0.4484], ["Si", 0.8333, 0.0, 0.4484], ["Si", 0.6667, 0.1667, 0.4484], ["Si", 0.8333, 0.5, 0.4484], ["Si", 0.0, 0.8333, 0.4484], ["Si", 0.0, 0.3333, 0.4484], ["C", 1.0, 0.5, 0.4343], ["C", 0.1667, 0.8333, 0.4343], ["C", 0.0, 0.0, 0.4343], ["C", 0.1667, 0.3333, 0.4343], ["C", 0.3333, 0.6667, 0.4343], ["C", 0.3333, 0.1667, 0.4343], ["C", 0.5, 0.5, 0.4343], ["C", 0.6667, 0.8333, 0.4343], ["C", 0.5, 1.0, 0.4343], ["C", 0.6667, 0.3333, 0.4343], ["C", 0.8333, 0.6667, 0.4343], ["C", 0.8333, 0.1667, 0.4343], ["Si", 1.0, 0.5, 0.3915], ["Si", 0.1667, 0.8333, 0.3915], ["Si", 0.0, 0.0, 0.3915], ["Si", 0.1667, 0.3333, 0.3915], ["Si", 0.3333, 0.6667, 0.3915], ["Si", 0.3333, 0.1667, 0.3915], ["Si", 0.5, 0.5, 0.3915], ["Si", 0.6667, 0.8333, 0.3915], ["Si", 0.5, 1.0, 0.3915], ["Si", 0.6667, 0.3333, 0.3915], ["Si", 0.8333, 0.6667, 0.3915], ["Si", 0.8333, 0.1667, 0.3915], ["C", 0.1667, 0.6667, 0.3773], ["C", 0.3333, 0.0, 0.3773], ["C", 0.1667, 0.1667, 0.3773], ["C", 0.3333, 0.5, 0.3773], ["C", 0.5, 0.8333, 0.3773], ["C", 0.5, 0.3333, 0.3773], ["C", 0.6667, 0.6667, 0.3773], ["C", 0.8333, 0.0, 0.3773], ["C", 0.6667, 0.1667, 0.3773], ["C", 0.8333, 0.5, 0.3773], ["C", 0.0, 0.8333, 0.3773], ["C", 0.0, 0.3333, 0.3773], ["H", 0.1667, 0.6667, 0.3531], ["H", 0.3333, 0.0, 0.3531], ["H", 0.1667, 0.1667, 0.3531], ["H", 0.3333, 0.5, 0.3531], ["H", 0.5, 0.8333, 0.3531], ["H", 0.5, 0.3333, 0.3531], ["H", 0.6667, 0.6667, 0.3531], ["H", 0.8333, 0.0, 0.3531], ["H", 0.6667, 0.1667, 0.3531], ["H", 0.8333, 0.5, 0.3531], ["H", 0.0, 0.8333, 0.3531], ["H", 0.0, 0.3333, 0.3531], ["Si", 0.9975, 0.5038, 0.9988], ["Si", 0.1705, 0.8382, 0.9999], ["Si", 0.0066, 0.0037, 0.9995], ["Si", 0.163, 0.3314, 0.001], ["Si", 0.3331, 0.6683, 0.0008], ["Si", 0.3368, 0.172, 0.0007], ["Si", 0.5018, 0.5079, 0.9982], ["Si", 0.6717, 0.8393, 0.0002], ["Si", 0.5034, 0.002, 0.0014], ["Si", 0.6694, 0.3362, 0.9995], ["Si", 0.8308, 0.669, 0.9996], ["Si", 0.8329, 0.1712, 1.0], ["C", 0.167, 0.6697, 0.0134], ["C", 0.3366, 0.0033, 0.0144], ["C", 0.1683, 0.1677, 0.015], ["C", 0.333, 0.5011, 0.0133], ["C", 0.5026, 0.8344, 0.0145], ["C", 0.5032, 0.3405, 0.0128], ["C", 0.6667, 0.6711, 0.0141], ["C", 0.8388, 0.0048, 0.0135], ["C", 0.6664, 0.1687, 0.0149], ["C", 0.8332, 0.5043, 0.0143], ["C", 0.0017, 0.8348, 0.0131], ["C", 0.999, 0.3373, 0.014], ["Si", 0.1661, 0.6669, 0.0565], ["Si", 0.334, 0.0005, 0.057], ["Si", 0.1663, 0.1662, 0.0571], ["Si", 0.3336, 0.5001, 0.0565], ["Si", 0.5008, 0.8333, 0.0571], ["Si", 0.5008, 0.3352, 0.0562], ["Si", 0.6663, 0.6671, 0.0567], ["Si", 0.8348, 0.0009, 0.0566], ["Si", 0.6664, 0.1671, 0.057], ["Si", 0.8332, 0.5007, 0.0566], ["Si", 0.0003, 0.8333, 0.0565], ["Si", 0.9992, 0.334, 0.0566], ["C", 0.1667, 0.5, 0.071], ["C", 0.3333, 0.8333, 0.071], ["C", 0.1667, 1.0, 0.071], ["C", 0.3333, 0.3333, 0.071], ["C", 0.5, 0.6667, 0.071], ["C", 0.5, 0.1667, 0.071], ["C", 0.6667, 0.5, 0.071], ["C", 0.8333, 0.8333, 0.071], ["C", 0.6667, 1.0, 0.071], ["C", 0.8333, 0.3333, 0.071], ["C", 0.0, 0.6667, 0.071], ["C", 0.0, 0.1667, 0.071], ["Si", 0.1667, 0.5, 0.1137], ["Si", 0.3333, 0.8333, 0.1137], ["Si", 0.1667, 1.0, 0.1137], ["Si", 0.3333, 0.3333, 0.1137], ["Si", 0.5, 0.6667, 0.1137], ["Si", 0.5, 0.1667, 0.1137], ["Si", 0.6667, 0.5, 0.1137], ["Si", 0.8333, 0.8333, 0.1137], ["Si", 0.6667, 1.0, 0.1137], ["Si", 0.8333, 0.3333, 0.1137], ["Si", 0.0, 0.6667, 0.1137], ["Si", 0.0, 0.1667, 0.1137], ["C", 0.1667, 0.6667, 0.128], ["C", 0.3333, 0.0, 0.128], ["C", 0.1667, 0.1667, 0.128], ["C", 0.3333, 0.5, 0.128], ["C", 0.5, 0.8333, 0.128], ["C", 0.5, 0.3333, 0.128], ["C", 0.6667, 0.6667, 0.128], ["C", 0.8333, 0.0, 0.128], ["C", 0.6667, 0.1667, 0.128], ["C", 0.8333, 0.5, 0.128], ["C", 0.0, 0.8333, 0.128], ["C", 0.0, 0.3333, 0.128], ["Si", 0.1667, 0.6667, 0.1706], ["Si", 0.3333, 0.0, 0.1706], ["Si", 0.1667, 0.1667, 0.1706], ["Si", 0.3333, 0.5, 0.1706], ["Si", 0.5, 0.8333, 0.1706], ["Si", 0.5, 0.3333, 0.1706], ["Si", 0.6667, 0.6667, 0.1706], ["Si", 0.8333, 0.0, 0.1706], ["Si", 0.6667, 0.1667, 0.1706], ["Si", 0.8333, 0.5, 0.1706], ["Si", 0.0, 0.8333, 0.1706], ["Si", 0.0, 0.3333, 0.1706], ["C", 1.0, 0.5, 0.1847], ["C", 0.1667, 0.8333, 0.1847], ["C", 0.0, 0.0, 0.1847], ["C", 0.1667, 0.3333, 0.1847], ["C", 0.3333, 0.6667, 0.1847], ["C", 0.3333, 0.1667, 0.1847], ["C", 0.5, 0.5, 0.1847], ["C", 0.6667, 0.8333, 0.1847], ["C", 0.5, 1.0, 0.1847], ["C", 0.6667, 0.3333, 0.1847], ["C", 0.8333, 0.6667, 0.1847], ["C", 0.8333, 0.1667, 0.1847], ["Si", 1.0, 0.5, 0.2275], ["Si", 0.1667, 0.8333, 0.2275], ["Si", 0.0, 0.0, 0.2275], ["Si", 0.1667, 0.3333, 0.2275], ["Si", 0.3333, 0.6667, 0.2275], ["Si", 0.3333, 0.1667, 0.2275], ["Si", 0.5, 0.5, 0.2275], ["Si", 0.6667, 0.8333, 0.2275], ["Si", 0.5, 1.0, 0.2275], ["Si", 0.6667, 0.3333, 0.2275], ["Si", 0.8333, 0.6667, 0.2275], ["Si", 0.8333, 0.1667, 0.2275], ["C", 0.1667, 0.6667, 0.2417], ["C", 0.3333, 0.0, 0.2417], ["C", 0.1667, 0.1667, 0.2417], ["C", 0.3333, 0.5, 0.2417], ["C", 0.5, 0.8333, 0.2417], ["C", 0.5, 0.3333, 0.2417], ["C", 0.6667, 0.6667, 0.2417], ["C", 0.8333, 0.0, 0.2417], ["C", 0.6667, 0.1667, 0.2417], ["C", 0.8333, 0.5, 0.2417], ["C", 0.0, 0.8333, 0.2417], ["C", 0.0, 0.3333, 0.2417], ["H", 0.1667, 0.6667, 0.2659], ["H", 0.3333, 0.0, 0.2659], ["H", 0.1667, 0.1667, 0.2659], ["H", 0.3333, 0.5, 0.2659], ["H", 0.5, 0.8333, 0.2659], ["H", 0.5, 0.3333, 0.2659], ["H", 0.6667, 0.6667, 0.2659], ["H", 0.8333, 0.0, 0.2659], ["H", 0.6667, 0.1667, 0.2659], ["H", 0.8333, 0.5, 0.2659], ["H", 0.0, 0.8333, 0.2659], ["H", 0.0, 0.3333, 0.2659], ["O", 0.0233, 0.0208, 0.8601], ["O", 0.0109, 0.5246, 0.6565], ["Al", 0.5619, 0.9549, 0.7805], ["O", 0.9997, 0.5333, 0.8154], ["O", 0.5269, 0.1934, 0.7369], ["Al", 0.1873, 0.1575, 0.6781], ["Al", 0.426, 0.6032, 0.7807], ["O", 0.7337, 0.4817, 0.9145], ["O", 0.6296, 0.5351, 0.859], ["O", 0.6324, 0.4993, 0.7121], ["Al", 0.8471, 0.1794, 0.8974], ["O", 0.85, 0.3448, 0.7328], ["O", 0.5716, 0.6377, 0.9095], ["O", 0.1485, 0.3123, 0.9653], ["Al", 0.4709, 0.794, 0.6807], ["Al", 0.142, 0.1812, 0.8767], ["Al", 0.3908, 0.9552, 0.8252], ["Al", 0.923, 0.3531, 0.8374], ["O", 0.8117, 0.1637, 0.9637], ["O", 0.3271, 0.1658, 0.6561], ["O", 0.3246, 0.6481, 0.6554], ["O", 0.7285, 0.8377, 0.8576], ["O", 0.4861, 0.5746, 0.8165], ["O", 0.1044, 0.4191, 0.8543], ["O", 0.3044, 0.0611, 0.8331], ["O", 0.3131, 0.7782, 0.7017], ["Al", 0.3445, 0.845, 0.9432], ["O", 0.433, 0.7778, 0.7656], ["Al", 0.5774, 0.6683, 0.8701], ["O", 0.5961, 0.6563, 0.7598], ["O", 0.4737, 0.0555, 0.7888], ["O", 0.1364, 0.4969, 0.7027], ["Al", 0.7715, 0.9522, 0.6763], ["O", 0.6358, 0.9347, 0.703], ["Al", 0.5082, 0.5408, 0.728], ["O", 0.0163, 0.0052, 0.6545], ["Pr", 0.781, 0.8653, 0.745], ["O", 0.6826, 0.3385, 0.9633], ["O", 0.6377, 0.8156, 0.6538], ["Pr", 0.7088, 0.3505, 0.7714], ["O", 0.1302, 0.0041, 0.703], ["Al", 0.7606, 0.9969, 0.8353], ["O", 0.4387, 0.6139, 0.7017], ["Al", 0.2904, 0.4855, 0.8388], ["Al", 0.4252, 0.6222, 0.9341], ["Al", 0.2282, 0.0329, 0.9395], ["O", 0.8465, 0.272, 0.8015], ["O", 0.7258, 0.0488, 0.7607], ["O", 0.4435, 0.7956, 0.9164], ["O", 0.5219, 0.33, 0.8118], ["Al", 0.8915, 0.1666, 0.7796], ["O", 0.3384, 0.9829, 0.9176], ["O", 0.8213, 0.1263, 0.6592], ["Al", 0.6919, 0.6063, 0.9326], ["Al", 0.6759, 0.4134, 0.8783], ["O", 0.5142, 0.2399, 0.8742], ["O", 0.5881, 0.937, 0.8186], ["O", 0.3374, 0.6815, 0.9634], ["Al", 0.485, 0.0739, 0.8922], ["O", 0.8099, 0.017, 0.9169], ["O", 0.2488, 0.1465, 0.7663], ["O", 0.2565, 0.5379, 0.8028], ["O", 0.8114, 0.4263, 0.8539], ["Al", 0.3759, 0.089, 0.7593], ["Al", 0.4072, 0.2411, 0.8418], ["Al", 0.8932, 0.8474, 0.8725], ["Al", 0.2195, 0.2744, 0.7467], ["O", 0.495, 0.9698, 0.658], ["O", 0.5102, 0.5378, 0.9604], ["O", 0.0275, 0.7259, 0.7061], ["O", 0.0519, 0.2505, 0.8993], ["O", 0.8147, 0.6794, 0.9629], ["O", 0.831, 0.1643, 0.8567], ["Pr", 0.65, 0.1713, 0.6953], ["Al", 0.2915, 0.7584, 0.7404], ["O", 0.6705, 0.3527, 0.6581], ["O", 0.5066, 0.9823, 0.9636], ["O", 0.2625, 0.9064, 0.748], ["O", 0.892, 0.0331, 0.8043], ["O", 0.7728, 0.5714, 0.8013], ["Pr", 0.0776, 0.9497, 0.8094], ["Al", 0.1835, 0.293, 0.9296], ["O", 0.2118, 0.1544, 0.9121], ["O", 0.8493, 0.8667, 0.6969], ["O", 0.0167, 0.9951, 0.961], ["O", 0.9457, 0.7568, 0.8467], ["Al", 0.3449, 0.7548, 0.8817], ["O", 0.2859, 0.3094, 0.8515], ["Al", 0.6724, 0.0216, 0.9421], ["O", 0.5142, 0.499, 0.6547], ["Al", 0.2711, 0.4702, 0.6844], ["O", 0.6509, 0.1191, 0.9095], ["O", 0.2433, 0.2985, 0.7069], ["O", 0.1835, 0.325, 0.656], ["Al", 0.038, 0.4279, 0.7357], ["O", 0.9132, 0.3679, 0.9084], ["O", 0.3313, 0.1693, 0.9644], ["Al", 0.8327, 0.4148, 0.9389], ["Al", 0.0992, 0.8771, 0.7313], ["O", 0.0485, 0.2713, 0.7554], ["O", 0.2686, 0.4745, 0.9162], ["O", 0.4004, 0.6406, 0.8631], ["Al", 0.8894, 0.5892, 0.8315], ["O", 0.1684, 0.6491, 0.8927], ["O", 0.6882, 0.8605, 0.9618], ["O", 0.1362, 0.814, 0.6559], ["O", 0.9846, 0.5079, 0.9624], ["Al", 0.9923, 0.8401, 0.6777], ["Al", 0.1313, 0.664, 0.682], ["Al", 0.1617, 0.6294, 0.7971], ["O", 0.359, 0.4499, 0.7551], ["Al", 0.8552, 0.9072, 0.939], ["O", 0.1958, 0.8593, 0.962], ["Al", 0.607, 0.5147, 0.8181], ["Al", 0.1055, 0.463, 0.8954], ["O", 0.4226, 0.9308, 0.8644], ["Al", 0.665, 0.5113, 0.6735], ["O", 0.857, 0.792, 0.9104], ["O", 0.8277, 0.6695, 0.6564], ["O", 0.2356, 0.8046, 0.8106], ["O", 0.1364, 0.6013, 0.7568], ["O", 0.9853, 0.8643, 0.7609]]}, "definitions": "The barrier for holes is the channel's valence edge less the insulator's, and that for electrons is the insulator's conduction edge less the channel's. By our own rule, the glass's valence edge passes over one filled level for every 20 anions, which in oxides usually puts it 0.2 to 0.7 eV under the highest, and with nitrogen can put it further. Its conduction edge passes over up to as many empty levels that are spread over fewer than ten atoms.", "run_times": ["r²SCAN and HSE06 on the channel's crystal in our DFT code (8 atoms): 8 s on 16 vCPUs (Intel Xeon).", "melt, quench and vibrations of the glass with PET-MAD, 6 runs (120 atoms): 2,309 to 3,077 s each on 4 vCPUs (AMD EPYC).", "r²SCAN relaxation of the glass in our DFT code, 6 runs (120 atoms): 86 to 641 s each on 16 vCPUs (AMD EPYC, Intel Xeon).", "levels of the glass in our DFT code, once with HSE06 and twice with dielectric-dependent PBE0, 6 runs (120 atoms): 146 to 392 s each on 16 vCPUs (AMD EPYC, Intel Xeon).", "melt and quench of the insulator on the channel with PET-MAD, 10 runs (290 atoms): 682 to 1,990 s each on 16 vCPUs (AMD EPYC, Intel Xeon).", "r²SCAN relaxation of the stack in our DFT code, 10 runs (386 atoms): 260 to 548 s each on 16 vCPUs (Intel Xeon)."]}